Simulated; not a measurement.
{"material": "amorphous Si₄₃H₃₈C₁₉ at 2.251 g/cm³", "nominal_atomic_percent": {"C": 19.0, "H": 38.0, "Si": 43.0}, "how_its_cells_were_made": "Learned potentials (NEPs) cooled 6 melts of about 137 atoms (starting temperature 3300 K) at 7.1 K/ps, at the stated density. Of several coolings of each, the amorphous one of lowest energy was annealed by the learned potential PET-MAD. The amorphous ones were 1 from NEP89. VASP, in r²SCAN+rVV10 without spin, then relaxed each glass's atoms at 0 K. Springs hindered gas molecules from forming while it was hot. The density is an input. So fast a quench leaves far more dangling bonds than a real film has, and the composition may really crystallise or unmix.", "caution": "Some of these results are doubtful; see the notes after them.", "remarks": ["Some of these results are doubtful; see the notes after them."], "cell": "Number 1 of 1. One cell's values scatter about the glass's.", "atoms_in_the_cell": {"C": 26, "H": 52, "Si": 59}, "structure": {"method": "A learned potential's quench, last relaxed in r²SCAN+rVV10 by our DFT code.", "cubic_cell_side_angstrom": 11.425, "positions_angstrom": {"C": [[6.52, 3.88, 9.02], [11.07, 7.97, 6.19], [0.53, 4.66, 10.18], [8.94, 2.9, 7.39], [9.37, 4.86, 4.29], [9.09, 5.4, 9.38], [9.15, 7.48, 0.04], [7.01, 5.35, 0.22], [0.66, 10.67, 5.21], [0.14, 11.37, 8.35], [8.66, 8.4, 8.57], [8.62, 11.07, 6.91], [9.69, 2.47, 10.33], [8.22, 11.04, 10.33], [1.38, 5.29, 11.33], [8.05, 2.88, 6.14], [8.75, 2.04, 2.72], [7.72, 2.62, 1.75], [11.32, 7.48, 9.26], [9.9, 4.64, 0.87], [10.94, 2.2, 4.89], [8.17, 0.9, 3.51], [2.51, 6.14, 8.42], [0.78, 6.62, 0.45], [10.61, 5.71, 4.27], [11.17, 5.12, 7.3]], "H": [[11.08, 10.5, 4.82], [3.6, 0.92, 10.4], [7.63, 11.21, 9.44], [9.36, 9.2, 8.35], [9.53, 1.6, 2.08], [0.18, 2.85, 5.46], [6.52, 4.04, 7.94], [8.96, 11.4, 7.88], [0.71, 0.25, 5.62], [10.72, 0.04, 2.82], [9.34, 8.53, 0.26], [8.8, 0.45, 6.2], [8.46, 2.42, 8.24], [0.22, 4.18, 7.03], [2.35, 5.52, 10.87], [1.21, 0.1, 8.32], [7.67, 0.2, 2.85], [8.29, 7.99, 7.62], [9.28, 11.02, 10.08], [6.75, 2.65, 2.25], [1.74, 2.04, 10.21], [6.07, 1.39, 10.71], [9.21, 10.21, 6.59], [8.61, 2.36, 10.39], [0.13, 1.58, 4.25], [0.85, 10.0, 6.03], [9.05, 9.49, 4.8], [10.41, 1.54, 5.57], [11.09, 0.52, 7.56], [6.79, 10.63, 1.31], [0.4, 8.41, 6.83], [8.47, 2.22, 5.38], [10.08, 8.15, 6.62], [11.43, 5.13, 3.78], [7.59, 1.95, 0.89], [10.12, 1.93, 11.18], [0.42, 2.6, 8.35], [9.87, 2.35, 7.22], [6.41, 7.57, 5.9], [11.19, 0.25, 9.32], [6.74, 10.18, 3.69], [7.82, 8.85, 9.09], [7.05, 2.96, 9.26], [11.12, 8.5, 5.25], [7.41, 1.27, 4.2], [11.37, 8.22, 8.47], [8.91, 11.22, 1.26], [8.04, 0.42, 11.04], [10.03, 1.97, 9.43], [7.94, 10.1, 10.79], [8.91, 0.36, 4.1], [11.35, 10.31, 8.2]], "Si": [[1.93, 9.61, 1.86], [4.19, 3.6, 1.96], [3.09, 3.95, 6.09], [6.78, 10.72, 6.87], [0.68, 5.89, 8.74], [4.94, 7.75, 3.69], [5.83, 10.67, 4.76], [3.07, 4.34, 8.33], [9.1, 8.89, 3.44], [5.33, 10.74, 1.09], [1.3, 7.39, 2.12], [1.82, 11.38, 0.05], [1.92, 4.21, 1.43], [2.8, 5.89, 3.01], [2.98, 1.84, 5.22], [4.86, 10.19, 10.32], [5.83, 7.01, 8.9], [8.1, 4.4, 1.38], [10.15, 4.27, 10.5], [2.41, 1.22, 3.09], [4.87, 1.53, 9.84], [3.98, 6.9, 0.48], [9.89, 3.18, 3.72], [4.53, 1.31, 2.13], [5.71, 8.21, 11.08], [6.21, 2.6, 6.09], [3.25, 9.38, 7.69], [1.35, 3.18, 9.34], [5.44, 6.7, 6.64], [3.44, 0.02, 6.63], [11.13, 3.62, 1.88], [2.69, 9.37, 9.97], [7.21, 7.63, 3.02], [5.17, 4.93, 0.33], [10.37, 6.45, 1.01], [0.8, 8.1, 10.72], [9.95, 10.49, 2.0], [10.63, 7.22, 3.15], [3.15, 7.16, 6.88], [4.14, 8.83, 1.78], [0.01, 6.2, 5.84], [5.34, 1.01, 7.6], [5.24, 4.64, 5.62], [9.38, 4.75, 7.68], [0.06, 9.96, 0.41], [9.53, 7.19, 9.66], [5.11, 5.32, 3.41], [7.3, 5.34, 9.81], [2.04, 10.52, 3.94], [7.73, 5.42, 3.44], [7.43, 7.15, 0.71], [8.12, 4.72, 5.66], [5.15, 1.43, 4.39], [3.59, 7.13, 9.61], [4.79, 3.82, 9.71], [2.16, 5.87, 5.22], [5.56, 9.32, 8.24], [1.12, 1.9, 1.28], [3.88, 9.53, 4.98]]}}, "density": {"method": "It's an input.", "g_per_cm3": 2.25}, "pressure": {"method": "The static pressure at that density, in r²SCAN+rVV10 by our DFT code.", "known_error": "It was within 1.5 GPa of VASP's in 19 films. It depends on the quench, and isn't a prediction of a deposited film's stress.", "gpa": 7.1}, "thermal_conductivity": {"method": "Calculated by the harmonic theory of Allen and Feldman, in r²SCAN+rVV10 without spin, by our plane-wave PAW DFT code. That relaxed the cell's atoms again at its volume, to 0.003 eV/Å, and found its force constants by perturbation theory, at 500 eV and the k-point (¼, ¼, ¼). They were interpolated to 4×4×4 wavevectors. The long-ranged forces of the Born charges are left out in this cell, where the filled and empty levels at that k-point, which may be a defect's, lie within 0.5 eV, and the levels there are smeared by 0.05 eV. A mode's diffusivity sums its couplings to the others by the heat flux, and we gave that sum's delta function a Gaussian's standard deviation of 1.3 meV, which is four spacings of the lower half of the modes. The modes have Bose–Einstein statistics, and the structure is frozen at every temperature. Anharmonicity, the long free paths of sound waves, any electrons' heat and a film's interfaces are left out.", "known_error": "It failed its check, and can read far too low. For 17 films of silicon nitride, silicon and carbon at room temperature, it gave a median 0.7 of the measured value, and 0.4 to 1.0 for eight in ten. It told them apart no better than one constant does. Hydrogenated silicon came out at a third of the measured value, and a bulk diamond-like carbon at under a tenth. Three carbon films read 0.8 to 1.5 at room temperature, and 0.4 to 0.9 at 100 K.", "at_300_k_w_per_m_k": 0.644, "along_x_y_and_z_at_300_k_w_per_m_k": [0.598, 0.634, 0.701], "by_temperature_w_per_m_k": {"100 K": 0.362, "150 K": 0.489, "200 K": 0.565, "250 K": 0.613, "300 K": 0.644, "400 K": 0.681, "500 K": 0.701, "600 K": 0.713}}, "notes_on_the_results": {"caution": ["Some or all of this glass's cells have partly unmixed, into domains about as wide as a cell. So the values can depend on the cell's size, and needn't be a uniform glass's."], "remarks": ["5 of the 6 melts ended with crystallites or stacked layers, and are left out.", "The cells together hold free molecules, which a real film might lose: 2 CH4."]}, "run_times": ["r²SCAN+rVV10 relaxation, perturbation theory and Allen–Feldman sums in our DFT code (137 atoms): 1,064 s on 16 vCPUs (AMD EPYC)."]}